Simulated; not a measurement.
{"formula": "K5AgP2", "space_group": "P6_3/mmc", "property": "band gap", "method": {"name": "HSE06, without phonons or spin–orbit coupling, but for the values that name the coupling", "program": "dft", "known_error": "In our tests on 80 compounds of Cu or Ag, HSE06 missed the measured gap by 0.35 eV on average, and was usually too narrow."}, "values": {"band_gap_eV": 1.19, "gap_type": "indirect", "valence_top_at": "M", "conduction_bottom_at": "Γ", "least_direct_gap_eV": 1.26, "least_direct_gap_at": "Γ", "band_gap_with_spin_orbit_eV": 1.19}, "structure": {"cell": {"a": 5.619, "c": 18.749}, "sites": [["K", "2c", "1/3", "2/3", 0.25], ["K", "4e", 0, 0, 0.1423], ["K", "4f", "1/3", "2/3", 0.0499], ["Ag", "2d", "1/3", "2/3", 0.75], ["P", "4f", "1/3", "2/3", 0.6217]], "relaxed_in": "r²SCAN+rVV10", "starting_structure": "a calculated one from the Alexandria database"}, "ground_state": {"method": "r²SCAN+rVV10", "program": "dft", "energy_above_hull_meV_per_atom": 3, "band_gap_eV": 0.82, "magnetic_order": "none"}, "notes_on_the_results": {"notes": ["Spin–orbit coupling doesn't change the gap in r²SCAN on this structure, and so is taken not to change HSE06's."]}, "run_times": {"this_property": ["HSE06 single point with band energies (16 atoms, 50 k-points, bands at 4 k-points): 33 s on 32 vCPUs (Intel Xeon).", "r²SCAN single point, 2 runs (16 atoms): 15 s (32 k-points) and 30 s (98 k-points) on 4 vCPUs (Intel Xeon).", "r²SCAN single point with band energies (16 atoms, 72 k-points, bands at 47 k-points): 18 s on 16 vCPUs (Intel Xeon).", "r²SCAN single point with band energies (16 atoms, 72 k-points, bands at 8 k-points): 13 s on 4 vCPUs (Intel Xeon).", "r²SCAN+SOC single point with band energies (16 atoms, 50 k-points, with a search for the band edges over many further k-points): 17 s on 16 vCPUs (Intel Xeon).", "Together these used 31 vCPU-minutes.", "Of these, the runs added for a study of the band edges with spin–orbit coupling (methods run: r²SCAN, r²SCAN+SOC) used 13 vCPU-minutes.", "A calculation may also rest on runs that weren't added for it."]}}